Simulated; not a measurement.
{"formula": "GaOF", "space_group": "P4_12_12", "property": "large polarons", "method": {"name": "r²SCAN, by Fröhlich's model and Feynman's solution of it, from the band masses, the Born charges and the vibrations at Γ", "program": "dft", "known_error": "In our tests on six simple semiconductors and halides, the electrons' coupling lay within 20% of the value that follows from measurements in five (listed by Devreese, arXiv:cond-mat/0004497) and was half of it in CuCl (whose measured phonon we took from memory), and holes, edges of d or f bands and compounds of Pb, Bi or Po weren't tested."}, "notes": ["Masses are in electron masses, at the polar phonons' energy from each band edge, and α is the Fröhlich coupling. The model leaves out short-range forces, which can trap a carrier whatever its α.", "The remaining notes are on the crystal's structure and ground state.", "The gap in r²SCAN is typically 20 to 30% too narrow, by our tests."], "caution": "Some of these results are doubtful; see the notes after them.", "structure": {"cell": {"a": 4.886, "c": 5.604}, "sites": [["Ga", "4a", 0.0648, 0.0648, 0], ["O", "4a", 0.3328, 0.3328, 0], ["F", "4a", 0.6895, 0.6895, 0]], "relaxed_in": "r²SCAN", "starting_structure": "a calculated one, made by putting other elements into a structure from the Materials Project or the Crystallography Open Database and relaxing it with the learned potential PET-OMat"}, "values": {"electron_frohlich_coupling": 1.9, "electron_polaron_binding_meV": 128, "electron_polaron_mass_m_e": 0.53, "hole_frohlich_coupling": 5.72, "hole_polaron_binding_meV": null, "hole_polaron_mass_m_e": null, "mean_longitudinal_polar_phonon_meV": 66}, "ground_state": {"method": "r²SCAN", "program": "dft", "energy_above_hull_meV_per_atom": 14, "magnetic_order": "none"}, "notes_on_the_results": {"notes": ["ε∞ is 2.92 and ε₀ is 7.67, and 1/ε∞ − 1/ε₀, as a mean over directions, is 0.213. The longitudinal polar modes that screen most lie between 44 and 101 meV.", "Electrons, at Γ: the conductivity mass is 0.37, and α uses ⟨√m⟩² = 0.37. Summed over the polar modes, α is 1.90, and with a mean phonon of 66 meV the length √(ħ/2mω) is 12.5 Å. The polaron is bound by 128 meV, and its mass is 0.53.", "Holes, at Γ: the conductivity mass is 3.1, and α uses ⟨√m⟩² = 3.5. Summed over the polar modes, α is 5.72, and with a mean phonon of 66 meV the length √(ħ/2mω) is 4.1 Å. The polaron is bound by 419 meV, and its mass is 34. With the band's anisotropy, the coupling is taken to add to the polaron's mass as α = 6.66 would in a round band. By direction and band, the masses run from about 2.2 to 9.9 or more, so one mass stands for them only roughly. The polaron's binding and mass count as no value, since so strongly coupled a carrier may well trap itself and hop, which a large polaron's model doesn't describe."]}, "run_times": {"this_property": ["r²SCAN DFPT Γ-point phonons, permittivity and Born charges with their ground state (12 atoms, 64 k-points, further k-points of its own for the field's response): 13 s on 16 vCPUs (AMD EPYC).", "r²SCAN single point with band energies (12 atoms, 64 k-points, bands at 49 k-points): 15 s on 4 vCPUs (Intel Xeon).", "Together these used 4.5 vCPU-minutes."]}}